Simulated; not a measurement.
{"film": "densified amorphous SiO₂", "gas": "Cl₂", "method": "Plane-wave PAW DFT in VASP 6.6.1, at Γ, in fixed periodic cells with one neutral molecule or atom of the gas. The learned potential PET-MAD-S 1.6, with D3, proposed the sites and paths, and chose the optimiser's steps. Any structure here was then relaxed on r²SCAN+rVV10's own forces, with a cutoff of 400 eV and VASP's standard PAW datasets for most non-metals. Those settings also gave the vibrations, and leave multiple bonds such as N₂'s about 1% too long. Energies are single points at those structures, with more accurate datasets and a cutoff of 600 eV, in r²SCAN+rVV10, rev-vdW-DF2, PBE0-D3(BJ) and r²SCAN. The last lacks long-range dispersion, and any of them may prefer another site or path than the first's. Spin is assumed to be absent. Energies have no zero-point or thermal term, unless they say so.", "cells": "The film is modelled by 5 periodic cells, with no surface, which were chosen from 12 for a low energy and a wide gap. Each was built from chosen groups, with no dangling bond, by Wooten, Winer and Weaire's bond switching on our own rough springs, at a chosen 2.7 g/cm³, so its chemistry is assumed, and a deposited film has more defects. The learned potential PET-MAD-S 1.6 then relaxed each, with or without a brief anneal, and kept whichever of 40 or more local disturbances lowered it, and r²SCAN+rVV10 relaxed it to zero stress. This case tried 5 of them, with their atoms relaxed again in VASP.", "check_against_measurements": "This case has no verdict of its own. r²SCAN+rVV10's medians, with zero-point energy, were compared with measurements by marks that were set beforehand. Plain, melt-quenched amorphous SiO₂ passes, against silica glass. For He, Ne, H₂, O₂, Ar and N₂ the barriers to diffusion are off by 0.11 eV (14%) on average, and the permeabilities, at 200 to 1,000 °C, by a factor of 5. With Kr too, the permeabilities' activation energies are off by 0.16 eV (19%). Ar's barriers are too high, and O₂'s and N₂'s too low. SiO₂ of ordinary density that was built by bond switching is too open: its permeabilities are about 30 times too high, and their activation energies just miss their mark of 25%. A looser set of four barriers to diffusion, whose real films may differ from these cells, is off by 44%, and misses its mark of 35%. He's in amorphous ZrSiO₄ is within 1%, and water's is too low by under 10% in SiO₂ and by about a quarter in porous SiCOH, but H₂'s in hydrogenated carbon is six times too high. Against membranes that probably have pores or defects, with no mark, the activation energies of He and H₂ in SiC:H are six to eight times too high, and in the most methylated SiCOH, He's is about 20% too high and CO₂'s a third of the measured one. So a deposited film may pass a gas far more easily than these cells do.", "known_errors": "These are of the barrier to permeation in r²SCAN+rVV10, with percentages of the values' mean size. A case's cells scatter by 0.42 eV (37%) on average, as a standard deviation, so a median of five is itself rough. In cells of 22 films, nearly all of light elements, eight k-points or single points in a second code (our DFT code) each moved it by under 0.01 eV (under 1%) on average. Relaxing at the final settings moved it by 0.02 eV (1%), mostly through one cell that fell by a fifth. In the learned potential, eight copies of the cell with one molecule lowered it by 0.04 eV (3%) on average, and by up to 0.12 eV, in the 20 that converged. A harder search from another seed gave the same value, to 0.03 eV, in 24 of 28 cells, a lower one in two, a higher one in one, and no path in one. ", "film_alone": {"atoms_in_a_cell": {"Si": 40, "O": 80}, "density_g_per_cm3": 2.55, "median_gap_at_Γ_eV": {"r²SCAN+rVV10": 6.13, "rev-vdW-DF2": 5.42, "PBE0-D3(BJ)": 8.2, "r²SCAN": 6.24}}, "definitions": "A cell's path is the lowest that was found on which the gas can go on without end, in any one direction, through the periodic film. A window is a narrow place between two voids, and a top is a maximum of the energy along a path. The barrier to permeation is the highest top's energy minus the free gas's, and is negative where the whole path lies below that. The barrier to diffusion is that top's energy minus the cell's lowest site's, for a gas that has come to equilibrium among the sites. The gas has to stay whole, with no new covalent bond, though it may bind to a metal's ion, and H₂O, NH₃, HF and H₂ to any cation. Nothing here includes pinholes, cracks, grain boundaries, pores wider than a cell or transport after a reaction, any of which can carry far more in a real film. The potential searched the windows, dropping any hop in which the gas reacts, and it alone shows that a path joins up. DFT converged those of its tops that could be the highest, and their rivals, and then relaxed to both sides of the highest. A ring is a loop of the film's bonds at that top. The gas is followed in straight lines from the top to the minima on both sides, and may cross the smallest ring well before or after the top, which counts only if that ring is still whole. A larger ring is also named if one was found around the gas at the top. A top's lowest vibration is taken for the one along the path, and is left out. The gas's vibrations are harmonic, with the film held. One whose force constant is negative or under 0.05 eV/Å² is listed as soft, and is raised to that wherever it's used. The film's strain energy is that of its atoms as they stand, with the gas taken away, minus the relaxed film's. Two of the film's atoms count as bonded up to 0.33 Å beyond their covalent radii's sum, but not a metal to a metal, Si or Ge, nor two cations that only share an edge. A bond is listed as broken or made only if their distance also changes by more than 0.5 Å.", "cells_with_a_value": 5, "doubts": ["Some of these results are doubtful; see the notes after them."], "median_barrier_to_permeation_eV": {"r²SCAN+rVV10": 3.25, "rev-vdW-DF2": 3.35, "PBE0-D3(BJ)": 3.3, "r²SCAN": 3.79}, "methods_with_dispersion_agree_on_that": {"on_the_sign": true, "spread_eV": 0.1, "as_a_percent_of_r²SCAN+rVV10's": 3}, "median_barrier_to_diffusion_eV": {"r²SCAN+rVV10": 2.99, "rev-vdW-DF2": 2.88, "PBE0-D3(BJ)": 2.98, "r²SCAN": 3.02}, "r²SCAN+rVV10's_medians_with_the_gas's_zero-point_energy_eV": {"permeation": 3.3, "diffusion": 3.0}, "rough_permeability": {"about": "By transition-state theory at each cell's highest top alone: (kT/h) × (q_top/q_gas) × exp(−E/kT) × L²/(3V) ÷ RT. E is the barrier to permeation with no zero-point energy, L the path's repeat and V the cell's volume. q_top is the partition function of the gas's vibrations there, less the lowest, and q_gas the free ideal gas's in a unit volume, both from the bottoms of their wells. Every method takes r²SCAN+rVV10's vibrations. For a dilute gas, the flux through a film is this times the difference in pressure, divided by the thickness. It leaves out other paths and tops, tunnelling, the film's own motion and any change in the film on heating. It's therefore uncertain by a power of ten at best, and by many where the barrier is high, the film is cold or the cells differ.", "median_log10_of_mol_per_m_s_Pa": {"25 °C": {"r²SCAN+rVV10": -72.5, "rev-vdW-DF2": -74.3, "PBE0-D3(BJ)": -73.4, "r²SCAN": -81.6}, "200 °C": {"r²SCAN+rVV10": -51.8, "rev-vdW-DF2": -53.0, "PBE0-D3(BJ)": -52.4, "r²SCAN": -57.6}, "400 °C": {"r²SCAN+rVV10": -41.3, "rev-vdW-DF2": -42.1, "PBE0-D3(BJ)": -41.7, "r²SCAN": -45.4}, "900 °C": {"r²SCAN+rVV10": -30.6, "rev-vdW-DF2": -31.1, "PBE0-D3(BJ)": -30.8, "r²SCAN": -32.9}}, "r²SCAN+rVV10's_in_each_cell": {"25 °C": [-82.0, -60.6, -72.5, -64.7, -78.3], "200 °C": [-57.9, -44.3, -51.8, -46.9, -55.5], "400 °C": [-45.6, -36.0, -41.3, -37.9, -43.9], "900 °C": [-33.1, -27.5, -30.6, -28.6, -32.1]}}, "by_cell": {"cell 1": {"search": "The potential tried 71 windows and relaxed 35 hops among 37 sites, in 23,531 force calls. The path repeats after 11.4 Å. DFT was run at 4 of its 8 tops, and at 0 of rival paths.", "highest_top": {"energy_above_the_free_gas_eV": {"r²SCAN+rVV10": 3.8, "rev-vdW-DF2": 3.81, "PBE0-D3(BJ)": 3.93, "r²SCAN": 4.37}, "r²SCAN+rVV10": {"it_is": "a converged saddle", "zero-point_energy_above_the_free_gas's_eV": 0.06, "gas's_wavenumbers_per_cm": [190, 200, 260, 300, 520], "gas's_bonds_Å": [1.981], "nearest_contacts_Å": "Cl···O 2.48, Cl···O 2.50, Cl···O 2.60, Cl···O 2.62, Cl···O 2.71, Cl···O 2.83", "gas's_Bader_charge": -0.04, "from_its_centre_to_the_untouched_film's_nearest_atom_Å": 1.83, "film's_largest_move_Å": "O 0.69", "film's_strain_energy_eV": 2.1, "film's_bonds_changed": "none", "gas's_atoms_from_its_centre_Å": "Cl 0.46 -0.75 0.46; Cl -0.46 0.75 -0.46", "film's_atoms_within_4_Å_of_that_centre": "O 0.59 1.40 1.96; O -1.84 -1.66 -0.35; O -1.60 -0.42 2.20; Si -2.52 -1.11 1.03; O 2.58 -1.24 -0.70; Si -0.56 0.68 2.82; O 2.68 1.32 0.32; Si 2.88 0.32 -0.95; O 1.99 0.83 -2.21; Si 1.75 2.24 1.25; Si -1.18 -3.02 -0.93; O 0.36 -3.39 -0.63; O -1.09 2.92 -1.54; O -0.48 1.17 -3.26; O -3.52 0.04 0.50; Si 0.97 0.47 -3.42; O 1.14 3.45 0.34; O 0.82 -1.14 -3.50; O -2.83 2.67 0.40"}}, "barrier_to_diffusion_eV": {"r²SCAN+rVV10": 2.94, "rev-vdW-DF2": 2.79, "PBE0-D3(BJ)": 2.95, "r²SCAN": 2.96}, "the_step_across_that_top_in_r²SCAN+rVV10": {"gas's_move_Å": 2.7, "film's_largest_move_Å": 0.8, "smallest_ring_found_that_the_gas_passes_through": "Si₉O₉", "top_above_the_minima_on_its_two_sides,_at_the_relaxations'_settings_eV": [2.52, 0.43]}}, "cell 2": {"search": "The potential tried 71 windows and relaxed 27 hops among 30 sites, in 20,808 force calls. The path repeats after 11.6 Å. DFT was run at 1 of its 8 tops, and at 0 of rival paths.", "highest_top": {"energy_above_the_free_gas_eV": {"r²SCAN+rVV10": 2.55, "rev-vdW-DF2": 2.68, "PBE0-D3(BJ)": 2.55, "r²SCAN": 3.07}, "r²SCAN+rVV10": {"it_is": "a converged saddle", "zero-point_energy_above_the_free_gas's_eV": 0.05, "gas's_wavenumbers_per_cm": [150, 170, 230, 270, 560], "gas's_bonds_Å": [1.966], "nearest_contacts_Å": "Cl···O 2.59, Cl···O 2.69, Cl···O 2.72, Cl···O 2.73, Cl···O 2.79, Cl···O 2.82", "gas's_Bader_charge": 0.01, "from_its_centre_to_the_untouched_film's_nearest_atom_Å": 1.96, "film's_largest_move_Å": "O 0.68", "film's_strain_energy_eV": 1.36, "film's_bonds_changed": "none", "gas's_atoms_from_its_centre_Å": "Cl 0.57 -0.78 -0.20; Cl -0.57 0.78 0.20", "film's_atoms_within_4_Å_of_that_centre": "O 1.14 0.13 2.27; O -2.11 -0.60 -1.35; Si 2.00 1.33 1.58; O -1.53 -0.99 2.37; Si -1.66 -2.12 -1.50; Si -0.22 -0.28 3.07; O -1.19 -2.86 -0.12; O 1.13 -0.49 -2.86; O 2.98 0.92 0.34; O 1.15 2.69 1.30; O -1.33 1.69 -2.64; O -0.20 3.36 -0.89; Si -2.52 0.63 -2.32; O -0.59 -2.40 -2.67; Si 0.18 3.80 0.63; O -0.76 1.13 3.65; O 2.43 1.80 -2.52; Si 2.50 0.30 -3.11"}}, "barrier_to_diffusion_eV": {"r²SCAN+rVV10": 2.66, "rev-vdW-DF2": 2.65, "PBE0-D3(BJ)": 2.58, "r²SCAN": 2.67}, "the_step_across_that_top_in_r²SCAN+rVV10": {"gas's_move_Å": 4.1, "film's_largest_move_Å": 0.7, "smallest_ring_found_that_the_gas_passes_through": "Si₉O₉", "top_above_the_minima_on_its_two_sides,_at_the_relaxations'_settings_eV": [2.59, 1.21]}}, "cell 3": {"search": "The potential tried 73 windows and relaxed 72 hops among 40 sites, in 43,824 force calls. The path repeats after 11.7 Å. DFT was run at 4 of its 9 tops, and at 3 of rival paths.", "highest_top": {"energy_above_the_free_gas_eV": {"r²SCAN+rVV10": 3.25, "rev-vdW-DF2": 3.35, "PBE0-D3(BJ)": 3.3, "r²SCAN": 3.79}, "r²SCAN+rVV10": {"it_is": "a converged saddle", "zero-point_energy_above_the_free_gas's_eV": 0.05, "gas's_wavenumbers_per_cm": [160, 170, 230, 310, 530], "gas's_bonds_Å": [1.977], "nearest_contacts_Å": "Cl···O 2.54, Cl···O 2.61, Cl···O 2.66, Cl···Si 2.67, Cl···O 2.74, Cl···O 2.85", "gas's_Bader_charge": 0.0, "from_its_centre_to_the_untouched_film's_nearest_atom_Å": 1.81, "film's_largest_move_Å": "O 0.91", "film's_strain_energy_eV": 1.93, "film's_bonds_changed": "none", "gas's_atoms_from_its_centre_Å": "Cl 0.64 0.36 0.67; Cl -0.64 -0.36 -0.67", "film's_atoms_within_4_Å_of_that_centre": "O -1.54 -0.17 2.00; O 1.78 0.45 -1.82; O -1.03 2.43 0.59; Si -1.46 1.50 1.87; O -0.36 2.18 -2.01; O 2.80 -0.95 0.40; Si -1.66 -1.78 2.08; Si 3.04 -0.15 -1.00; Si -1.50 2.69 -0.94; Si 0.86 1.39 -2.78; O -0.22 -3.15 -0.99; O -2.24 -2.49 0.73; O -2.88 1.88 -1.04; O -0.34 -2.76 2.36; O -0.54 1.98 3.11; Si -1.82 -3.20 -0.67; O -2.61 -2.35 -1.77"}}, "barrier_to_diffusion_eV": {"r²SCAN+rVV10": 3.02, "rev-vdW-DF2": 2.88, "PBE0-D3(BJ)": 2.99, "r²SCAN": 3.05}, "the_step_across_that_top_in_r²SCAN+rVV10": {"gas's_move_Å": 2.2, "film's_largest_move_Å": 1.0, "smallest_ring_found_that_the_gas_passes_through": "Si₉O₉", "top_above_the_minima_on_its_two_sides,_at_the_relaxations'_settings_eV": [1.7, 0.42]}}, "cell 4": {"search": "The potential tried 71 windows and relaxed 35 hops among 39 sites, in 26,660 force calls. The path repeats after 11.7 Å. DFT was run at 2 of its 6 tops, and at 1 of rival paths.", "highest_top": {"energy_above_the_free_gas_eV": {"r²SCAN+rVV10": 2.79, "rev-vdW-DF2": 3.05, "PBE0-D3(BJ)": 2.82, "r²SCAN": 3.31}, "r²SCAN+rVV10": {"it_is": "a converged saddle", "zero-point_energy_above_the_free_gas's_eV": 0.05, "gas's_wavenumbers_per_cm": [150, 200, 220, 290, 540], "gas's_bonds_Å": [1.974], "nearest_contacts_Å": "Cl···O 2.39, Cl···Si 2.55, Cl···O 2.63, Cl···O 2.64, Cl···O 2.70, Cl···O 2.78", "gas's_Bader_charge": -0.03, "from_its_centre_to_the_untouched_film's_nearest_atom_Å": 2.14, "film's_largest_move_Å": "O 1.19", "film's_strain_energy_eV": 1.53, "part_of_that_which_stays_once_the_film_is_relaxed_without_the_gas_eV": 0.08, "film's_bonds_changed": "none", "gas's_atoms_from_its_centre_Å": "Cl -0.56 -0.23 0.78; Cl 0.56 0.23 -0.78", "film's_atoms_within_4_Å_of_that_centre": "O 1.61 1.79 1.08; O -0.97 2.42 -0.41; Si 0.61 2.65 0.04; O 2.01 -1.48 1.28; O 1.44 -2.17 -1.36; Si 1.44 -2.59 0.20; O -2.72 0.53 -1.12; Si -1.83 1.79 -1.63; O -0.04 -3.07 0.67; O -0.85 1.41 -2.87; O -1.34 -1.68 2.51; O -0.03 -1.06 -3.27; O 1.44 2.89 -1.33; Si 1.28 -1.91 -2.96; Si -1.12 -3.16 1.85; O -0.58 0.40 3.85; O -3.36 -1.99 -0.70; Si -0.84 0.18 -3.90"}}, "barrier_to_diffusion_eV": {"r²SCAN+rVV10": 2.99, "rev-vdW-DF2": 2.99, "PBE0-D3(BJ)": 2.98, "r²SCAN": 3.02}, "the_step_across_that_top_in_r²SCAN+rVV10": {"gas's_move_Å": 3.1, "film's_largest_move_Å": 1.1, "smallest_ring_found_that_the_gas_passes_through": "Si₁₀O₁₀", "top_above_the_minima_on_its_two_sides,_at_the_relaxations'_settings_eV": [1.71, 0.38]}}, "cell 5": {"search": "The potential tried 73 windows and relaxed 111 hops among 50 sites, in 66,098 force calls. The path repeats after 11.8 Å. DFT was run at 4 of its 12 tops, and at 4 of rival paths.", "highest_top": {"energy_above_the_free_gas_eV": {"r²SCAN+rVV10": 3.58, "rev-vdW-DF2": 3.55, "PBE0-D3(BJ)": 3.7, "r²SCAN": 4.16}, "r²SCAN+rVV10": {"it_is": "a converged saddle", "zero-point_energy_above_the_free_gas's_eV": 0.06, "gas's_wavenumbers_per_cm": [180, 190, 260, 270, 570], "gas's_bonds_Å": [1.954], "nearest_contacts_Å": "Cl···O 2.65, Cl···O 2.70, Cl···O 2.70, Cl···O 2.71, Cl···O 2.73, Cl···O 2.77", "gas's_Bader_charge": -0.01, "from_its_centre_to_the_untouched_film's_nearest_atom_Å": 2.12, "film's_largest_move_Å": "O 0.93", "film's_strain_energy_eV": 2.2, "film's_bonds_changed": "none", "gas's_atoms_from_its_centre_Å": "Cl -0.20 -0.63 -0.72; Cl 0.20 0.63 0.72", "film's_atoms_within_4_Å_of_that_centre": "O -1.76 1.55 -1.04; O 1.62 1.53 -1.50; O -2.45 0.29 1.11; O 2.49 -0.80 -0.83; Si 2.71 0.77 -0.48; Si -2.86 0.56 -0.39; Si 2.31 -2.20 -0.01; O 2.26 -1.70 1.53; O -1.42 -2.90 0.17; O 2.92 0.77 1.20; O -2.95 -0.92 -1.08; O 1.14 0.26 3.17; Si 0.66 1.86 -2.79; O -0.28 0.62 -3.35; Si 2.46 -0.31 2.37; O 1.09 -3.28 -0.07; Si -2.39 0.79 2.62; O -1.49 -0.34 3.34; Si -2.85 -2.32 -0.22; Si -1.72 3.09 -1.54; Si -0.23 -3.87 0.69; O -0.36 3.09 -2.42; O -1.73 2.25 2.76"}}, "barrier_to_diffusion_eV": {"r²SCAN+rVV10": 3.28, "rev-vdW-DF2": 3.13, "PBE0-D3(BJ)": 3.28, "r²SCAN": 3.32}, "the_step_across_that_top_in_r²SCAN+rVV10": {"gas's_move_Å": 2.8, "film's_largest_move_Å": 0.7, "smallest_ring_found_that_the_gas_passes_through": "Si₇O₇", "larger_ring_found_around_the_gas_at_the_top": "Si₈O₈", "top_above_the_minima_on_its_two_sides,_at_the_relaxations'_settings_eV": [1.61, 0.84]}}}, "notes_on_the_results": {"doubts": ["The gas broke up or bonded to the film in 32 of the learned potential's 1230 relaxations to a site. Those runs are left out. Many starts force it into tight places, so that share isn't a likelihood. Such a reaction could hold it more tightly, or carry it through in another form. A path also has to go round any hop in which it reacts, which can make the barrier far higher.", "The search in cell 5 stopped at its limit, so a lower path is more likely to have been missed there."]}, "run_times": ["r²SCAN+rVV10 relaxation and vibrations of the free gas, in VASP (2 atoms): 328 s on 16 vCPUs (AMD EPYC).", "single points in r²SCAN+rVV10, then rev-vdW-DF2, then r²SCAN, then PBE0-D3(BJ), in VASP, 16 runs (2 to 122 atoms): 321 to 1,918 s each on 16 vCPUs (AMD EPYC, Intel Xeon).", "r²SCAN+rVV10 relaxation of the film alone, in VASP, 13 runs (120 atoms): 204 to 3,557 s each on 16 vCPUs (AMD EPYC, Intel Xeon).", "the search for sites and paths with the learned potential PET-MAD-S 1.6, 5 runs (122 atoms): 2,490 to 10,346 s each on 16 vCPUs (Intel Xeon).", "r²SCAN+rVV10 relaxation of the gas at a site, in VASP, 11 runs (122 atoms): 143 to 935 s each on 16 vCPUs (AMD EPYC, Intel Xeon).", "r²SCAN+rVV10 search for the saddle at a top, in VASP, 23 runs (122 atoms): 372 to 1,113 s each on 16 vCPUs (AMD EPYC, Intel Xeon).", "r²SCAN+rVV10 relaxations from both sides of the highest top, in VASP, 5 runs (122 atoms): 1,499 to 2,134 s each on 16 vCPUs (AMD EPYC, Intel Xeon).", "single points in r²SCAN+rVV10, in VASP, 10 runs (120 atoms): 250 to 419 s each on 16 vCPUs (AMD EPYC, Intel Xeon).", "r²SCAN+rVV10 vibrations of the gas in the held film, in VASP, 10 runs (122 atoms): 628 to 1,524 s each on 16 vCPUs (AMD EPYC, Intel Xeon)."]}